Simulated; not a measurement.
{"formula": "La12Ni6Ge", "space_group": "Im-3", "property": "relaxed structure and formation energy", "method": {"name": "r²SCAN", "program": "dft", "known_error": "On alloys and other crystals with few anions or none in our tests, it missed measured formation enthalpies by 0.05 eV per atom and volumes by 1.5% on average. Its competing phases and elements may have used any of our builds. Put on one zero, their energies agreed within 0.13 meV per atom in nine of ten, but about one magnetic run in fifty ended in another state."}, "notes": ["A learned potential took the relaxation's first steps, and DFT finished it. No distortion of lower symmetry was looked for, except any that an order of spins or orbitals brings, so the crystal may be unstable against one.", "The hull is built from a list of measured and predicted phases of these elements, in the same method. Most of those were relaxed by a learned potential and then loosely by DFT, which in a few left the potential's cell as it was.", "In our tests the cohesive energies of 22 transition metals missed by 0.4 eV per atom on average, and a compound carries its elements' errors in proportion.", "The states at the Fermi level are averaged over about 0.1 eV.", "The formation energy is relative to double hcp La, ferromagnetic fcc Ni and diamond Ge.", "Our list of phases has no other structure of this formula, so none was compared."], "values": {"formation_energy_eV_per_atom": -0.288, "energy_above_hull_meV_per_atom": 26, "cohesive_energy_eV_per_atom": 4.44, "band_gap_eV": 0.0, "states_at_fermi_level_per_eV_per_atom": 1.06, "unenhanced_sommerfeld_coefficient_mJ_per_K2_per_mol_of_atoms": 2.5, "density_g_per_cm3": 6.64, "volume_Å3_per_atom": 27.51, "magnetic_order": "none", "dimensions_of_bonding": 3, "is_polar": false, "nearest_neighbours_Å": {"Ni–Ni": 2.57, "La–Ni": 2.76, "La–Ge": 3.63}, "neighbours": {"La": "3 Ni (1 at 2.76 and 2 at 2.95 Å), 1 Ge at 3.63 Å and 10 La at 3.64 to 3.87 Å [1 more Ni at 3.75 Å]", "Ni": "1 Ni at 2.57 Å and 6 La (2 at 2.76 and 4 at 2.95 Å)", "Ge": "12 La at 3.63 Å [icosahedron]"}, "lowest_mixture_of_other_formulas": [{"formula": "La7Ni3", "space_group": "P6_3mc", "share_of_atoms": 0.526, "formation_energy_eV_per_atom": -0.2, "structure_is_from": "the Materials Project"}, {"formula": "LaNi", "space_group": "Cmcm", "share_of_atoms": 0.263, "formation_energy_eV_per_atom": -0.264, "structure_is_from": "the Materials Project"}, {"formula": "La5NiGe2", "space_group": "Pbam", "share_of_atoms": 0.21, "formation_energy_eV_per_atom": -0.659, "structure_is_from": "Alexandria"}], "energy_above_that_mixture_meV_per_atom": 26}, "structure": {"cell": {"a": 10.149}, "sites": [["La", "24g", 0, 0.1793, 0.3093], ["Ni", "12e", 0.1265, 0, 0.5], ["Ge", "2a", 0, 0, 0]], "relaxed_in": "r²SCAN", "before_relaxation": {"source": "a calculated one from the Alexandria database", "space_group": "Im-3", "cell": {"a": 10.163}, "sites": [["La", "24g", 0, 0.1797, 0.3077], ["Ni", "12e", 0.1263, 0, 0.5], ["Ge", "2a", 0, 0, 0]]}}, "notes_on_the_results": {"notes": ["The relaxed crystal is itself among the listed phases, one from Alexandria.", "No lower state came from starting with parallel or opposed spins."]}, "run_times": {"relaxation_and_ground_state": ["The learned potential PET-OMat, first guess at the structure, which DFT may not use (19 atoms): 9 s on 4 vCPUs (AMD EPYC).", "r²SCAN single point, 6 runs (19 atoms): from 18 s (4×4×4 k-mesh, light settings) to 35 s (4×4×4 k-mesh, spin-polarised, light settings) on 4 vCPUs (AMD EPYC), summing to 2.8 min.", "r²SCAN single point, 11 runs: from 15 s (19 atoms, 6×6×6 k-mesh) to 52 s (19 atoms, 4×4×4 k-mesh, spin-polarised, light settings) on 16 vCPUs (AMD EPYC), summing to 4.5 min.", "r²SCAN relaxation (19 atoms, 5×5×5 k-mesh, 5 steps): 18 s on 16 vCPUs (AMD EPYC).", "r²SCAN single point with band energies (19 atoms, 5×5×5 k-mesh, bands at 35 k-points): 20 s on 16 vCPUs (AMD EPYC).", "Together these used 95 vCPU-minutes."]}}